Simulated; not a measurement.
{"formula": "C12H14N2O3S", "space_group": "P-1", "property": "spin–orbit splittings at the band edges", "method": {"name": "r²SCAN with spin–orbit coupling", "program": "dft", "known_error": "In our tests on 11 semiconductors with no atom heavier than tellurium, r²SCAN's split-off energies were typically 5% under the measured ones (in Carrier and Wei, arXiv:cond-mat/0403409), while its gaps are usually too narrow, and its spin splittings have had only one test against measurement (Sakano et al., arXiv:1205.3005)."}, "notes": ["The bands, and so the gap, were made self-consistent with spin–orbit coupling, with no atom moved.", "The crystal has an inversion, which with time reversal keeps every level twofold, so no band's spins are split.", "Coordinates of k are in the reciprocal axes of the conventional cell.", "The remaining notes are on the crystal's structure and ground state.", "In a crystal of molecules, the gap in r²SCAN+rVV10 was typically 35 to 45% narrower than by G₀W₀ in our tests."], "structure": {"cell": {"a": 8.128, "b": 8.399, "c": 8.774, "alpha": 81.65, "beta": 84.99, "gamma": 81.73}, "sites": [["C", "2i", 0.0142, 0.1886, 0.0675], ["C", "2i", 0.0373, 0.7954, 0.448], ["C", "2i", 0.1379, 0.2927, 0.1024], ["C", "2i", 0.1885, 0.8527, 0.4892], ["C", "2i", 0.2074, 0.6959, 0.4187], ["C", "2i", 0.2429, 0.4643, 0.6529], ["C", "2i", 0.2581, 0.5324, 0.4998], ["C", "2i", 0.2733, 0.6899, 0.257], ["C", "2i", 0.3098, 0.3024, 0.6922], ["C", "2i", 0.3404, 0.4394, 0.3891], ["C", "2i", 0.3882, 0.2106, 0.5799], ["C", "2i", 0.405, 0.2778, 0.4253], ["H", "2i", 0.0221, 0.1443, 0.6545], ["H", "2i", 0.0111, 0.0801, 0.1521], ["H", "2i", 0.0441, 0.2615, 0.4627], ["H", "2i", 0.0404, 0.1523, 0.9525], ["H", "2i", 0.1082, 0.3322, 0.2158], ["H", "2i", 0.1416, 0.4004, 0.0166], ["H", "2i", 0.1843, 0.5357, 0.7412], ["H", "2i", 0.2159, 0.8387, 0.6095], ["H", "2i", 0.2341, 0.9543, 0.4153], ["H", "2i", 0.2616, 0.2221, 0.1019], ["H", "2i", 0.3021, 0.2461, 0.8112], ["H", "2i", 0.4101, 0.5008, 0.1494], ["H", "2i", 0.4374, 0.0849, 0.6148], ["H", "2i", 0.4677, 0.2087, 0.3369], ["O", "2i", 0.1507, 0.7148, 0.9264], ["O", "2i", 0.2999, 0.9541, 0.8853], ["O", "2i", 0.4438, 0.6762, 0.9483], ["N", "2i", 0.2564, 0.8179, 0.1507], ["N", "2i", 0.3454, 0.5371, 0.2456], ["S", "2i", 0.3015, 0.7961, 0.9732]], "relaxed_in": "r²SCAN+rVV10", "starting_structure": "a measured one from the Crystallography Open Database"}, "values": {"r²SCAN_gap_without_the_coupling_eV": 3.44, "r²SCAN_gap_with_the_coupling_eV": 3.44, "valence_top_at": "near k = (0.25, −0.33, 0.17)", "conduction_bottom_at": "near k = (0.25, −0.42, 0.17)", "valence_spin_splitting_meV": 0, "valence_spin_splitting_coefficient_α_eV_Å": 0, "conduction_spin_splitting_meV": 0, "conduction_spin_splitting_coefficient_α_eV_Å": 0}, "ground_state": {"method": "r²SCAN+rVV10", "program": "dft", "energy_above_hull_meV_per_atom": 225, "magnetic_order": "none"}, "notes_on_the_results": {"notes": ["Without the coupling, neither edge is a threefold level that lies clear of the other bands, so no split-off energy is given.", "The remaining notes are on the crystal's structure and ground state.", "Its volume ends 7% smaller than in the measured structure from which it began. The calculation leaves out thermal and zero-point expansion."]}, "run_times": {"this_property": ["r²SCAN single point, 2 runs (64 atoms): 20 s (3×3×3 k-mesh) and 24 s (80 k-points) on 16 vCPUs (Intel Xeon).", "r²SCAN single point with band energies, 3 runs (64 atoms, 3×3×3 k-mesh): from 35 s (bands at 52 k-points) to 39 s (bands at 79 k-points) on 16 vCPUs (Intel Xeon), summing to 1.8 min.", "r²SCAN+SOC single point with band energies (64 atoms, 3×3×3 k-mesh, with a search for the band edges over many further k-points): 40 s on 16 vCPUs (Intel Xeon).", "Together these used 51 vCPU-minutes."]}}